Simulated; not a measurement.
{"formula": "Rb4NaNi3F12", "space_group": "Im-3m", "property": "Bader charges", "method": {"name": "r²SCAN+U (U = 2.4 eV on Ni), with Bader's analysis of the density", "program": "our DFT code", "known_error": "In our tests on over 100 crystals, our DFT code's and VASP's mean charges of an element differed by 0.01 e in the median, and by about 0.3 e at most, in perchlorates, where our DFT code's match a calculation with all the electrons."}, "notes": ["A Bader charge is not an oxidation state: in a salt it's usually smaller, and in an alloy it also counts how the atoms share the space.", "Our own script averages the atoms' charges, and gives any maximum of the density on a bond between two like atoms of a non-metal or metalloid to those atoms.", "Electrons between the atoms, as in an electride, count as an atom's unless the density has a maximum there.", "The remaining notes are on the crystal's structure and ground state.", "A non-collinear magnetic order, of which none was calculated, may be lower.", "r²SCAN+U can choose the wrong magnetic order, or give one to a crystal that really has none."], "caution": "The crystal's structure or ground state is in some doubt; see the notes after the results.", "values": {"mean_charges_e": {"Rb": 0.9, "Na": 0.9, "Ni": 1.57, "F": -0.77}, "mean_basin_volumes_Å3": {"Rb": 21.8, "Na": 7.5, "Ni": 8.3, "F": 13.3}}, "structure": {"cell": {"a": 8.229}, "sites": [["Rb", "8c", 0.25, 0.25, 0.25], ["Na", "2a", 0, 0, 0], ["Ni", "6b", 0, 0.5, 0.5], ["F", "12d", 0.25, 0, 0.5], ["F", "12e", 0.2715, 0, 0]], "relaxed_in": "r²SCAN+U (U = 2.4 eV on Ni)", "starting_structure": "a calculated one from the Alexandria database"}, "ground_state": {"method": "r²SCAN+U", "program": "our DFT code", "energy_above_hull_meV_per_atom": 20, "magnetic_order": "antiferromagnetic"}, "notes_on_the_results": {"notes": ["The remaining notes are on the crystal's structure and ground state.", "In its magnetic order, a distortion strains the crystal by up to 0.8% and shifts atoms by up to 0.01 Å, which is averaged out in the structure that is given.", "The ground state's Fermi level lies about 0.2 eV below a gap of about 3.3 eV, with 2 holes between them for every 40 atoms. A functional without exact exchange, or a high symmetry, can spread out a carrier that the real crystal traps.", "The crystal comes out as a metal with its U, which suits insulators: a U favours moments, and an order of charges or orbitals that would open a gap can be missed."]}, "run_times": {"this_property": ["Our DFT code, r²SCAN+U single point with Bader charges (40 atoms, 256 k-points, spin-polarised): 3.1 min on 16 vCPUs (Intel Xeon)."]}}